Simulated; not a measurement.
{"formula": "HgGa4Sb4Te", "space_group": "R3m", "property": "spin–orbit splittings at the band edges", "method": {"name": "r²SCAN with spin–orbit coupling", "program": "dft", "known_error": "In our tests on 11 semiconductors with no atom heavier than tellurium, r²SCAN's split-off energies were typically 5% under the measured ones (in Carrier and Wei, arXiv:cond-mat/0403409), while its gaps are usually too narrow, and its spin splittings have had only one test against measurement (Sakano et al., arXiv:1205.3005)."}, "notes": ["The bands, and so the gap, were made self-consistent with spin–orbit coupling, with no atom moved.", "The remaining notes are on the crystal's structure and ground state.", "Without spin–orbit coupling, a narrow gap in r²SCAN+rVV10 of a compound of Sb, Te, Hg or Tl can be too wide as well as too narrow.", "With spin–orbit coupling a gap in r²SCAN+rVV10 is usually too narrow, so it needn't be nearer the real one than the gap without."], "values": {"r²SCAN_gap_without_the_coupling_eV": 0.22, "r²SCAN_gap_with_the_coupling_eV": 0.0}, "structure": {"cell": {"a": 4.352, "c": 54.059}, "sites": [["Hg", "3a", 0, 0, 0], ["Ga", "3a", 0, 0, 0.196], ["Ga", "3a", 0, 0, 0.3993], ["Ga", "3a", 0, 0, 0.594], ["Ga", "3a", 0, 0, 0.7976], ["Sb", "3a", 0, 0, 0.0502], ["Sb", "3a", 0, 0, 0.245], ["Sb", "3a", 0, 0, 0.4483], ["Sb", "3a", 0, 0, 0.8466], ["Te", "3a", 0, 0, 0.6425]], "relaxed_in": "r²SCAN+rVV10", "starting_structure": "a calculated one, made by putting other elements into a structure from the Materials Project or the Crystallography Open Database and relaxing it with the learned potential PET-OMat"}, "ground_state": {"method": "r²SCAN+rVV10", "program": "dft", "energy_above_hull_meV_per_atom": 15, "magnetic_order": "none"}, "notes_on_the_results": {"notes": ["With the coupling any gap is under 0.05 eV in this functional, so there are no band edges to tell of.", "HSE06 with the coupling keeps a gap, of 0.30 eV."]}, "run_times": {"this_property": ["r²SCAN single point, 2 runs (10 atoms): 8 s (49 k-points) and 14 s (169 k-points) on 4 vCPUs (AMD EPYC).", "r²SCAN single point with band energies, 3 runs (10 atoms, 100 k-points): from 12 s (bands at 3 k-points) to 18 s (bands at 55 k-points) on 4 vCPUs (AMD EPYC), summing to 47 s.", "r²SCAN+SOC single point with band energies (10 atoms, 64 k-points, with a search for the band edges over many further k-points): 42 s on 16 vCPUs (AMD EPYC).", "Together these used 16 vCPU-minutes."]}}